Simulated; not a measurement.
{"formula": "AgC5O3NH4S", "space_group": "C2", "property": "large polarons", "method": {"name": "r²SCAN+rVV10, by Fröhlich's model and Feynman's solution of it, from the band masses, the Born charges and the vibrations at Γ, with the response to a field in r²SCAN", "program": "dft", "known_error": "In our tests on six simple semiconductors and halides, the electrons' coupling lay within 20% of the value that follows from measurements in five (listed by Devreese, arXiv:cond-mat/0004497) and was half of it in CuCl (whose measured phonon we took from memory), and holes, edges of d or f bands and compounds of Pb, Bi or Po weren't tested."}, "notes": ["Masses are in electron masses, at the polar phonons' energy from each band edge, and α is the Fröhlich coupling. The model leaves out short-range forces, which can trap a carrier whatever its α.", "Here k is in the reciprocal vectors of the cell that is given.", "The remaining notes are on the crystal's structure and ground state.", "r²SCAN+rVV10 puts Cu's and Ag's filled d levels too high, so such a compound's gap is typically 0.6 to 1.1 eV too narrow, and can close."], "caution": "Some of these results are doubtful; see the notes after them.", "structure": {"cell": {"a": 14.829, "b": 5.332, "c": 7.956, "beta": 95.23}, "sites": [["Ag", "2a", 0, 0, 0], ["Ag", "2b", 0, 0.1071, 0.5], ["C", "4c", 0.1434, 0.2584, 0.2575], ["C", "4c", 0.165, 0.8707, 0.3848], ["C", "4c", 0.2174, 0.5429, 0.7646], ["C", "4c", 0.2278, 0.2491, 0.1952], ["C", "4c", 0.2498, 0.3485, 0.6707], ["O", "4c", 0.0474, 0.6415, 0.6889], ["O", "4c", 0.0889, 0.2583, 0.8448], ["O", "4c", 0.1078, 0.6678, 0.9853], ["N", "4c", 0.1132, 0.075, 0.3532], ["H", "4c", 0.0988, 0.4172, 0.2314], ["H", "4c", 0.1358, 0.7252, 0.4582], ["H", "4c", 0.2092, 0.1828, 0.6425], ["H", "4c", 0.2499, 0.9005, 0.8817], ["S", "4c", 0.105, 0.528, 0.8264]], "relaxed_in": "r²SCAN+rVV10", "starting_structure": "a measured one from the Crystallography Open Database"}, "values": {"electron_frohlich_coupling": null, "electron_polaron_binding_meV": null, "electron_polaron_mass_m_e": null, "hole_frohlich_coupling": null, "hole_polaron_binding_meV": null, "hole_polaron_mass_m_e": null, "mean_longitudinal_polar_phonon_meV": null}, "ground_state": {"method": "r²SCAN+rVV10", "program": "dft", "energy_above_hull_meV_per_atom": 286, "magnetic_order": "none"}, "notes_on_the_results": {"notes": ["A polar vibration is so soft that the coupling depends on small errors in the forces. The lowest polar one lies at 29 cm⁻¹, and its kinetic energy is 74% Ag and 12% O. Adding (2.5 meV)² to the square of each vibration's energy changes the coupling by more than our limit of 8%.", "ε∞ is 3.20 and ε₀ is too large to be sure of, and 1/ε∞ − 1/ε₀, as a mean over directions, is 0.174. The longitudinal polar modes that screen most lie between 5 and 105 meV. One mean stands for them only roughly. Of all this, only ε∞ counts as a value.", "Electrons, at the zone-boundary point k = (0.5, 0.5, 0): the conductivity mass is 2.5, and α uses ⟨√m⟩² = 5.7. Summed over the polar modes, α is 14.57, and with a mean phonon of 14 meV the length √(ħ/2mω) is 6.9 Å. The polaron is bound by 356 meV, and its mass is 4000. With the band's anisotropy, the coupling is taken to add to the polaron's mass as α = 17.59 would in a round band. By direction and band, the masses run from about 1.4 to 51 or more, so one mass stands for them only roughly. The polaron's binding and mass are unsure, since so strongly coupled a carrier may well trap itself and hop, which a large polaron's model doesn't describe. None of these numbers for the electrons counts as a value, since they rest on that soft vibration.", "Holes, at a point near k = (0, 0.35, 0.49): the conductivity mass is 3.3, and α uses ⟨√m⟩² = 3.7. Summed over the polar modes, α is 12.58, and with a mean phonon of 14 meV the length √(ħ/2mω) is 8.7 Å. The polaron is bound by 269 meV, and its mass is 1700. By direction and band, the masses run from about 2.3 to 10 or more, so one mass stands for them only roughly. The polaron's binding and mass are unsure, since so strongly coupled a carrier may well trap itself and hop, which a large polaron's model doesn't describe. None of these numbers for the holes counts as a value, since they rest on that soft vibration."]}, "run_times": {"this_property": ["r²SCAN+rVV10 finite-difference Γ-point phonons with their ground state (30 atoms, 50 k-points): 21 min on 16 vCPUs (Intel Xeon).", "r²SCAN DFPT permittivity and Born charges with their ground state (30 atoms, 50 k-points, further k-points of its own for the field's response): 12 s on 16 vCPUs (AMD EPYC).", "r²SCAN+rVV10 single point with band energies, 5 runs (30 atoms, 36 k-points): from 6 s (bands at 15 k-points) to 69 s (bands at 393 k-points) on 16 vCPUs, summing to 2.8 min.", "Together these used 6.4 vCPU-hours."]}}